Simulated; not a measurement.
{"formula": "Ba2Ca3Pd4", "space_group": "P2_1/c", "property": "electric field gradients and quadrupole couplings", "method": {"name": "r²SCAN", "program": "our DFT code", "known_error": "In our tests on 74 crystals, 83 quadrupole couplings of various elements lay typically 10% from the measured ones, and within 25% four times in five, though small ones can be far off."}, "notes": ["The gradients are for atoms at rest. Vzz is the tensor's principal value of largest size. A coupling is the size of eQVzz/h, for the isotope's tabulated quadrupole moment Q (Stone, IAEA, INDC(NDS)-0833, 2021). A site's number counts its element's sites in the structure's order."], "caution": "Some of these results are doubtful; see the notes after them.", "structure": {"cell": {"a": 8.083, "b": 8.108, "c": 7.936, "beta": 108.58}, "sites": [["Ba", "4e", 0.3063, 0.1754, 0.4261], ["Ca", "2a", 0, 0, 0], ["Ca", "4e", 0.2512, 0.6719, 0.2486], ["Pd", "4e", 0.002, 0.6219, 0.8775], ["Pd", "4e", 0.4114, 0.5373, 0.6203]], "relaxed_in": "r²SCAN", "starting_structure": "a calculated one from the Alexandria database"}, "values": {"sites": {"Ba": {"Vzz_1e21_V_per_m2": -4.53, "asymmetry": 0.49, "Vzz_axis": "towards a neighbouring Pd", "isotope": "137Ba", "quadrupole_coupling_size_MHz": 25.9, "highest_NQR_line_MHz": 13.4}, "Ca1": {"Vzz_1e21_V_per_m2": 1.24, "asymmetry": 0.74, "isotope": "43Ca", "quadrupole_coupling_size_MHz": 1.22, "highest_NQR_line_MHz": 0.247}, "Ca2": {"Vzz_1e21_V_per_m2": 1.09, "asymmetry": 0.93, "isotope": "43Ca", "quadrupole_coupling_size_MHz": 1.07, "highest_NQR_line_MHz": 0.209}, "Pd1": {"Vzz_1e21_V_per_m2": -6.54, "asymmetry": 0.42, "isotope": "105Pd", "quadrupole_coupling_size_MHz": 104, "highest_NQR_line_MHz": 30.3}, "Pd2": {"Vzz_1e21_V_per_m2": -5.72, "asymmetry": 0.73, "isotope": "105Pd", "quadrupole_coupling_size_MHz": 91.3, "highest_NQR_line_MHz": 25.3}}}, "ground_state": {"method": "r²SCAN", "program": "our DFT code", "energy_above_hull_meV_per_atom": 0, "magnetic_order": "none"}, "notes_on_the_results": {"notes": ["The gradient at Pd1 and Pd2 is what is left of large parts that cancel. In our repeats of gradients over 0.3 × 10²¹ V/m² that passed our other checks, our DFT code's and VASP's sizes differed by over a quarter at 3 of 36 sites of Pd and 12 of 55 of Pt.", "At Ca1, Ca2, Pd1 and Pd2, a coarser mesh of k-points may change the gradient by up to a quarter, or by 0.04 × 10²¹ V/m² where it is small.", "Where the asymmetry is near 1, Vzz's sign and axis say little."]}, "run_times": {"this_property": ["Our DFT code, r²SCAN single point with electric field gradients, 2 runs (18 atoms): 27 s (180 k-points) and 51 s (392 k-points) on 16 vCPUs (AMD EPYC)."]}}